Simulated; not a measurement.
{"property": "core-level binding energies and their shifts (XPS)", "surface": "Si(100)-(2×1), with one H on each dimer atom", "species": "What this step leaves on the surface.", "step": "Ligand exchange on a hydrogen-ended face, on Si(100)-(2×1), with one H on each dimer atom: VO(OiPr)₃ binds at Si–H and loses OiPr as iPrOH", "equation": "Si–H* + VO(OiPr)₃ → Si–VO(OiPr)₂* + iPrOH", "notation": "A star marks what is bound to the surface. OiPr is isopropoxo.", "molecules": ["VO(OiPr)₃, triisopropoxooxovanadium", "iPrOH, isopropanol"], "structure_from": "r²SCAN+rVV10 in our DFT code relaxed it, after a search with a learned potential. In that functional the step's energy is +0.49 eV, where a negative one is downhill. That doesn't show that the step occurs, and the product may have lower forms.", "series": ["Core levels after a step on several surfaces: VO(OiPr)₃ binds at X–H and loses OiPr as iPrOH, changing the surface", "Core levels after a step on Si(100)-(2×1), with one H on each dimer atom: VOL₃ binds at Si–H and loses L as HL, changing the ligand L"], "slab": "The slab was cut from the bulk crystal, with 7 atomic layers and an H-capped back. The lowest 2 layers and their H are held. Here its cell has 56 Si, 37 H, V, 3 O and 6 C in all, on 1.18 nm², which makes 0.85 of the added species per nm². This is the flat monohydride, whereas a wafer that was last cleaned in HF is rougher and richer in H.", "definition": "A binding energy is the energy that takes one electron out of that atom's core shell, with the other electrons relaxed and the nuclei held, as in the main line of an X-ray photoelectron spectrum (XPS). It counts from the clean face's vacuum level, with the substrate's own lines held where they are on the clean face, as spectra are aligned in practice. A measured spectrum counts from the sample's Fermi level, and so lies several eV lower, so it's the distances between the lines here, the substrate's included, that compare with one. A shift is this line less the other, so that a positive one is a higher binding energy. Its initial-state part is the change in the depth of the shell's Kohn–Sham level without a hole, and its final-state part is the rest, which is negative where the hole is better screened. Satellites, multiplets and vibrations are left out.", "method": "Plane-wave PAW DFT in VASP 6.6.1, in r²SCAN, HSE06 and PBEsol, all on that one structure, with a cutoff of 450 eV, real-space projectors, Gaussian smearing of 0.05 eV, a shifted 2×2 mesh, and the Coulomb kernel cut off across the vacuum. The PAW files are Si_GW, H, V_sv, O and C. Each energy is the difference of two self-consistent total energies, with and without the hole (ΔSCF). The hole is spherical and has no spin, and the rest of the core is frozen. The runs have no spin. The electron leaves the slab. Our own classical correction turns the thin slab, with a hole in every cell, into a thick solid with one hole. It treats the hole as a charge in a layered dielectric (after Komsa and Pasquarello, Phys. Rev. Lett. 110, 095505, 2013), whose permittivity is the slab's own answer to a field in r²SCAN. With a hole the bands' fillings are held, with few or no empty bands, so VASP's warnings of too few bands and of their order are expected. The energy is minimised until a step gains under 3 meV, or for at most 16 steps (twice, if those still gain over 30), in PBEsol from the ground state's orbitals, and then in each other functional from the last one's. That aims at the state which grows out of the ground state, though where the hole pulls an empty level down, electrons can drift into it. HSE06 took one point of that mesh, plus r²SCAN's change from there to the whole mesh. Charges are Bader's, from critic2, and count the hole's own. They're only a rough guide to a shift, since a hole makes its atom's basin swell, and the border between two atoms of one element moves easily. So a species' gain of Bader electrons overstates what the hole draws from the slab, most of all where its atom is bonded to the surface. A bond here is a distance within about 0.4 Å of the sum of two covalent radii.", "scale": "The calculation gives only differences, so each functional is made to match one measured line of each element, which no shift depends on: V 2p3/2 at 512.1 eV from the Fermi level in vanadium (as given by the X-Ray Data Booklet), with HSE06 made to match r²SCAN on VOCl3 gas instead; O 1s at 539.9 eV in H2O gas (as given by Ozaki et al., 2016); C 1s at 290.84 eV in CH4 gas (as given by Wang and Chong, 2025); Si 2p3/2 at 107.1 eV in SiH4 gas (our estimate from the 107.3 eV that Ozaki et al., 2016 give for Si 2p, which we take for the doublet's centre). ", "known_errors": "Our lab check was on bare and ended faces of Si, Ge, diamond and SiC, small organic molecules on Si and Ge, and bare III–V faces. r²SCAN missed 31 measured shifts between two lines of one element in one sample by 0.12 eV on average, or 25% of their mean size (HSE06 by 0.12 eV and PBEsol by 0.14 eV), and by 0.6 at most, and had the right sign in 24 of the 25 of 0.2 eV or more. It missed 6 distances between lines of unlike elements by 0.17 eV on average, or 0.06% (HSE06 by 0.16 eV and PBEsol by 0.24 eV), and by 0.3 at most. In a change of those from one species or surface to another it missed by 0.23 eV, or 25% of the changes' mean size. That met our own marks. It had no case like this one, with such a species on this sort of substrate, so these values' errors may be larger. A transition metal's own line in a compound is less sure: r²SCAN missed 6 measured shifts of Ti, Cr, Fe and Co between gases by 0.45 eV on average, or 18% (HSE06 by 0.30 eV). The scale of V is set in a metallic crystal, and carries over to other materials less well. On such scales r²SCAN's binding energies of gases were off from measurements by -0.1 to +0.1 eV for Sn, -1.2 to -0.3 eV for Ti, -1.1 to -0.3 eV for Cr, +0.3 to +0.4 eV for Fe and +0.2 to +0.9 eV for Co (at most 0.3%), and no other element was tested. A distance between such a line and another element's has that error too, and shifts between like compounds should be surer. On the molecules by which we chose the PAW files, r²SCAN's shifts differed on average from those of all-electron PySCF, whose whole core relaxes, by 0.21 eV for V (5%; 2 molecules; 0.01 eV in the final-state part alone), 0.03 eV for O (2%; 8 molecules; 0.05 eV in the final-state part alone), 0.05 eV for C (1%; 10 molecules; 0.03 eV in the final-state part alone) and 0.18 eV for Si (7%; 6 molecules; 0.11 eV in the final-state part alone). In tests on a few insulators and semiconductors, a line moved by 0.03 eV on average and 0.16 at most with the holes twice as far apart, at the same coverage (21 holes, in PBEsol); by 0.03 eV on average and 0.10 at most with a thicker slab (9 holes, in PBEsol); by 0.01 eV on average and 0.08 at most with a finer k-mesh (15 holes, in PBEsol); by 0.03 eV on average and 0.13 at most with a cutoff of 600 eV and exact projectors (9 holes, in r²SCAN). No shift of a surface species from a free molecule was checked against measurements, and such a one also has the error of the face's vacuum level. The lines are for this coverage, and include the field of the species in the other cells. In three PBEsol tests outside metals, a quarter of the coverage moved a line by 0.14 to 0.37 eV, or 14 to 27% of the species' change to the vacuum level. A line also depends on its structure: bonds 0.02 Å shorter moved one molecule's Hf 4f by 0.22 eV.", "substrate": {"about": "Its own lines are of a hole on one atom near the clean slab's middle, which is only 4 Å under its outermost atoms, moved by their initial-state shifts to the mean of that element's atoms there.", "binding_energy_eV": {"Si 2p3/2": {"r²SCAN": 103.85, "HSE06": 103.91, "PBEsol": 103.99}}, "standard_deviation_of_those_atoms'_levels_in_r²SCAN_eV": {"Si": 0.17}, "electronic_permittivity_in_the_slab's_middle_in_r²SCAN": 11.3, "change_of_the_vacuum_level_from_the_clean_face's_in_r²SCAN_eV": -0.46}, "lines": [{"line": "V 2p3/2", "atom": "V1", "which_is": "V in C6H14O3V, bonded to 3 O, and to Si of the surface", "atoms_like_it_with_itself": 1, "bond_lengths_ang": {"O": [1.59, 1.75, 1.75], "surface Si": [2.49]}, "height_over_the_clean_face's_outermost_heavy_atom_ang": 2.5, "doubt": "Its energy was slow to settle, probably as electrons drifted into a level that the hole pulls down. So every functional's value may include some or all of that transfer, and a measured line may be split, or lie higher. ", "binding_energy_eV": {"r²SCAN": 520.23, "HSE06": 520.11, "PBEsol": 519.87}, "shifts": [{"from": "free VO(OiPr)3's V bonded to 4 O", "eV": {"r²SCAN": -2.1, "HSE06": -2.4, "PBEsol": -2.0}, "initial-state_part_in_r²SCAN_eV": 0.05, "final-state_part_in_r²SCAN_eV": -2.15}], "in_r²SCAN": {"bader_charge_without_and_with_the_hole_e": [1.87, 1.5], "species'_gain_of_bader_electrons_with_the_hole": 0.69, "correction_for_the_hole's_images_already_included_eV": 2.77}}, {"line": "O 1s", "atom": "O2", "which_is": "O in C6H14O3V, bonded to C and V", "atoms_like_it_with_itself": 2, "bond_lengths_ang": {"C": [1.43], "V": [1.75]}, "height_over_the_clean_face's_outermost_heavy_atom_ang": 2.8, "doubt": "Its energy was slow to settle, probably as electrons drifted into a level that the hole pulls down. So every functional's value may include some or all of that transfer, and a measured line may be split, or lie higher. ", "binding_energy_eV": {"r²SCAN": 536.18, "HSE06": 536.14, "PBEsol": 536.3}, "shifts": [{"from": "free VO(OiPr)3's O bonded to C and V", "eV": {"r²SCAN": -0.64, "HSE06": -0.71, "PBEsol": -0.63}, "initial-state_part_in_r²SCAN_eV": 0.88, "final-state_part_in_r²SCAN_eV": -1.52}], "in_r²SCAN": {"bader_charge_without_and_with_the_hole_e": [-1.08, -0.67], "species'_gain_of_bader_electrons_with_the_hole": 0.37, "correction_for_the_hole's_images_already_included_eV": 2.98}}, {"line": "C 1s", "atom": "C3", "which_is": "C in C6H14O3V, bonded to H, O and 2 C", "atoms_like_it_with_itself": 2, "bond_lengths_ang": {"H": [1.1], "O": [1.43], "C": [1.51, 1.52]}, "height_over_the_clean_face's_outermost_heavy_atom_ang": 3.2, "binding_energy_eV": {"r²SCAN": 291.24, "HSE06": 291.26, "PBEsol": 291.26}, "shifts": [{"from": "free VO(OiPr)3's C bonded to H, O and 2 C", "eV": {"r²SCAN": -0.72, "HSE06": -0.77, "PBEsol": -0.73}, "initial-state_part_in_r²SCAN_eV": 0.57, "final-state_part_in_r²SCAN_eV": -1.29}], "in_r²SCAN": {"bader_charge_without_and_with_the_hole_e": [0.55, -0.56], "species'_gain_of_bader_electrons_with_the_hole": 0.23, "correction_for_the_hole's_images_already_included_eV": 3.11}}, {"line": "O 1s", "atom": "O4", "which_is": "O in C6H14O3V, bonded to V", "atoms_like_it_with_itself": 1, "bond_lengths_ang": {"V": [1.59]}, "height_over_the_clean_face's_outermost_heavy_atom_ang": 2.8, "doubt": "Its energy was slow to settle, probably as electrons drifted into a level that the hole pulls down. So every functional's value may include some or all of that transfer, and a measured line may be split, or lie higher. ", "binding_energy_eV": {"r²SCAN": 535.11, "HSE06": 535.1, "PBEsol": 535.26}, "shifts": [{"from": "free VO(OiPr)3's O bonded to V", "eV": {"r²SCAN": -1.32, "HSE06": -1.44, "PBEsol": -1.3}, "initial-state_part_in_r²SCAN_eV": 0.47, "final-state_part_in_r²SCAN_eV": -1.79}], "in_r²SCAN": {"bader_charge_without_and_with_the_hole_e": [-0.81, -0.55], "species'_gain_of_bader_electrons_with_the_hole": 0.49, "correction_for_the_hole's_images_already_included_eV": 2.87}}, {"line": "C 1s", "atom": "C5", "which_is": "C in C6H14O3V, bonded to 3 H and C", "atoms_like_it_with_itself": 4, "bond_lengths_ang": {"H": [1.09, 1.09, 1.09], "C": [1.52]}, "height_over_the_clean_face's_outermost_heavy_atom_ang": 4.5, "binding_energy_eV": {"r²SCAN": 289.75, "HSE06": 289.71, "PBEsol": 289.76}, "shifts": [{"from": "free VO(OiPr)3's C bonded to 3 H and C", "eV": {"r²SCAN": -0.57, "HSE06": -0.63, "PBEsol": -0.57}, "initial-state_part_in_r²SCAN_eV": 0.5, "final-state_part_in_r²SCAN_eV": -1.07}], "in_r²SCAN": {"bader_charge_without_and_with_the_hole_e": [0.12, -1.11], "species'_gain_of_bader_electrons_with_the_hole": 0.22, "range_of_the_like_atoms'_initial-state_shifts_from_this_one_eV": [0.0, 0.05], "correction_for_the_hole's_images_already_included_eV": 3.35}}, {"line": "Si 2p3/2", "atom": "Si6", "which_is": "surface Si bonded to 3 Si, and to V of the species", "atoms_like_it_with_itself": 1, "bond_lengths_ang": {"Si": [2.36, 2.36, 2.41], "species V": [2.49]}, "height_over_the_clean_face's_outermost_heavy_atom_ang": 0.0, "binding_energy_eV": {"r²SCAN": 103.69, "HSE06": 103.82, "PBEsol": 103.84}, "shifts": [{"from": "the substrate's own line", "eV": {"r²SCAN": -0.16, "HSE06": -0.09, "PBEsol": -0.15}, "initial-state_part_in_r²SCAN_eV": -0.18, "final-state_part_in_r²SCAN_eV": 0.02}], "in_r²SCAN": {"bader_charge_without_and_with_the_hole_e": [-0.03, -1.3], "correction_for_the_hole's_images_already_included_eV": 2.62}}], "agreement_of_the_functionals": {"shifts_whose_sign_they_agree_on": 5, "shifts_whose_sign_they_disagree_on": 0, "other_shifts_within_0.1_eV_of_zero_in_one_or_more": 1, "their_mean_span": "0.13 eV, or 15% of the shifts' mean size"}, "clean_face's_top_atoms'_binding_energies_in_r²SCAN_eV": ["Si bonded to H and 3 Si, 0.0 Å deep: 104.12", "Si bonded to 4 Si, 1.2 Å deep: 103.87"], "structure": {"about": "In Å, with z along the outward normal. The atoms with lines are numbered, and the rest of the species and the slab's nearest atoms follow.", "cell_ang": [[10.872, 0.0, 0.0], [0.0, 10.872, 0.0], [0.0, 0.0, 25.0]], "atoms": ["V1 0.00 0.00 0.00", "O2 -1.38 1.03 0.29", "C3 -2.75 0.98 0.71", "O4 -0.26 -1.54 0.29", "C5 2.53 -1.07 2.06", "Si6 0.43 -0.20 -2.44", "C 3.54 1.22 1.73", "C 2.77 0.08 1.10", "O 1.53 0.60 0.61", "H 3.69 2.02 1.01", "H 2.99 1.62 2.58", "H 4.51 0.87 2.07", "H 3.32 -0.29 0.22", "H 1.97 -1.87 1.57", "H 3.48 -1.48 2.40", "H 1.97 -0.73 2.93", "C -2.97 2.13 1.68", "C -3.10 -0.36 1.31", "H -4.03 2.19 1.95", "H -2.68 3.08 1.23", "H -2.39 1.98 2.59", "H -3.34 1.14 -0.19", "H -4.16 -0.38 1.58", "H -2.91 -1.17 0.61", "H -2.51 -0.55 2.21", "H -2.69 -2.56 -1.08", "H 7.98 3.21 -1.09", "Si -1.34 -1.13 -3.68", "Si 1.37 1.59 -3.67", "Si 2.15 -1.90 -2.49", "H 5.25 0.45 -1.07", "H 2.79 2.92 -1.07", "H 2.54 -2.29 -1.10", "Si 4.87 0.83 -2.47", "Si 7.59 3.56 -2.49", "Si 2.65 0.32 -5.17", "Si 3.16 2.53 -2.47", "Si -0.06 -2.41 -5.18"]}, "run_times": ["the ground state of a slab in VASP, in PBEsol and then r²SCAN, with its answer to a field (103 atoms): 699 s on 16 vCPUs (AMD EPYC).", "the ground state of a slab in VASP, in PBEsol and then r²SCAN and then HSE06 (103 atoms): 822 s on 16 vCPUs (Intel Xeon).", "a core hole of a slab in VASP, in PBEsol and then r²SCAN, 6 runs (103 atoms): 328 to 688 s each on 16 vCPUs (AMD EPYC, Intel Xeon).", "a core hole of a slab in VASP, in PBEsol and then r²SCAN and then HSE06, 6 runs (103 atoms): 445 to 1,063 s each on 16 vCPUs (AMD EPYC, Intel Xeon)."]}